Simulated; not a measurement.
{"pair": "Ca–V", "atomic_numbers": [20, 23], "series": ["Short-range repulsion between Ca and another atom", "Short-range repulsion between V and another atom"], "about": "The energy of two neutral atoms as they're pushed together, over that of the separate atoms in the same method. It sets how an ion scatters and slows in plasma etching, sputtering and implantation. Each value is that of the lowest electronic state found with the nuclei at rest. A real collision can be too fast to stay in that state, and can eject electrons, and in a solid the neighbours change the last few eV.", "method": "All-electron calculations in PySCF, spin-unrestricted, with scalar relativity (spin-free X2C), Gaussian nuclei, density fitting and no spin–orbit coupling. The basis is Dyall's uncontracted all-electron triple-zeta one, to which we added even-tempered diffuse functions, and d and f functions in its gaps. It has no counterpoise correction. Of the functionals, r²SCAN is the main one, and only ωB97M-V has a term for dispersion.", "search": "At each distance r²SCAN searched the spins and the numbers of filled σ, π, δ and φ orbitals, in the like double-zeta basis, with real orbitals and the symmetry C2v. It moved one electron at a time, tried the neighbouring distances' configurations and orbitals, and tried opposite spins on the two atoms. The other methods ranked up to twelve of its configurations within 2 eV of its lowest, in that basis. Its own lowest few and each of theirs were then run in the triple-zeta basis, where each method gives its lowest. They all start from r²SCAN's orbitals, so they can miss a state that it puts higher or lacks, as where Hartree–Fock would part the two spins further, or slide into another of the same symmetry. No solution's stability was tested, so one may be a saddle point, and too high. For each free atom, up to eight within 2 eV were run in every method. A d-block atom was also run from every high-spin filling of its s and d orbitals, and of their hybrids. Under about 100 eV, Hartree–Fock then made a like search of its own for the pair, and gives the lower of its two results. MP2 and CCSD(T) weren't run on that search's states.", "correlated_methods": "CCSD(T) is unrestricted MP2 in the triple-zeta basis, plus the difference between CCSD(T) and MP2 in the double-zeta one, without its highest empty orbitals. For the pair it's the lowest over the configurations that are lowest in r²SCAN, ωB97M-V or MP2. A run with an amplitude over 0.6 has broken down, and isn't counted, for the pair or for an atom. CCSD(T) also needs the same Hartree–Fock determinant in both bases. So under 100 eV it isn't given where a jump in the difference between their MP2 correlation energies suggests otherwise, as at about 0.2% of points. MP2 and CCSD(T) correlate the outer 23 of the 43 electrons, and are given only at distances where a gap still lies between those and the rest. In MP2 tests of four heavy pairs that freeze shallow shells, that raised the repulsion by up to 4% at 20 to 110 eV, and by up to 16% at a few eV.", "formulas": "ZBL, Kr–C and Molière aren't calculations of this pair. They're the general screened Coulomb formulas that simulators of sputtering and implantation use, with the last two on Firsov's screening length, as in SDTrimSP's manual (Mutzke et al., report IPP 2019-02).", "numerical_checks": "A sample of 89 pairs was searched again, about twice as widely. Atoms with open d shells are the hardest to search, and there is one such atom in 39 of those pairs, and two in 14. Of the sample's 1845 distances, the second search was over 0.05 eV lower at 5 (at worst by 0.08 eV, for Mg–La at 2.2 Å, or 4% of its energy of 2.11 eV), and the first at 4 (at worst by 0.12 eV, for Br–Zr at 2 Å, or 7.1% of its energy of -1.67 eV). At 24 test geometries of 12 pairs, a much finer grid, exact integrals on the same density, and dropping fewer nearly dependent functions each moved r²SCAN's repulsion by at most 0.004 eV, and at most 0.7%.", "lab_check": "This sort of pair hasn't been checked against measurements, which we have only for pairs of noble gases. Pairs of noble gases missed our check against 26 curves of 14 pairs, which were fitted to the scattering of fast beams between 1954 and 1974, and mostly come from one review (Leonas, Sov. Phys. Usp. 15, 266 (1973)). At the middles of those curves, from 0.4 to 78 eV, r²SCAN's closest approach is off by a mean 5.4% (the mark was 5%, the signed mean is +3.7% and the worst 13%), CCSD(T)'s by 5.4% and the ZBL formula's by 9.7%. In its changes between pairs, of a mean 0.61 Å, r²SCAN is off by 21% (the mark was a third), with the right sign in 219 of the 222 over 0.1 Å.", "doubts": ["CCSD(T) puts the free V atom's configuration that is lowest in r²SCAN 0.3 eV over another. So the two methods' curves end in unlike atoms, and r²SCAN's last few eV are less sure, as are the formulas' errors against them.", "Some of these results are doubtful; see the notes after them."], "free_atoms_in_r²SCAN": {"Ca": {"spin": 0, "highest_filled_level_eV": -3.83}, "V": {"spin": 5, "highest_filled_level_eV": -2.8, "spin_in_other_methods": {"ωB97M-V": 3, "Hartree–Fock": 3, "CCSD(T)": 3}}}, "energies_eV": [{"distance_Å": 0.2, "r²SCAN": 8818.8, "LDA": 8799.7, "PBE0": 8815.7, "ωB97M-V": 8820.5, "Hartree–Fock": 8829.9, "ZBL": 8621.1, "Kr–C": 8775.2, "Molière": 8488.2}, {"distance_Å": 0.25, "r²SCAN": 5545.6, "LDA": 5530.2, "PBE0": 5543.5, "ωB97M-V": 5547.3, "Hartree–Fock": 5555.5, "ZBL": 5360.9, "Kr–C": 5529.7, "Molière": 5440.0}, {"distance_Å": 0.3, "r²SCAN": 3635.0, "LDA": 3622.3, "PBE0": 3633.9, "ωB97M-V": 3636.7, "Hartree–Fock": 3644.7, "MP2": 3640.0, "CCSD(T)": 3640.9, "ZBL": 3525.2, "Kr–C": 3685.8, "Molière": 3720.1}, {"distance_Å": 0.35, "r²SCAN": 2461.3, "LDA": 2449.7, "PBE0": 2460.6, "ωB97M-V": 2463.1, "Hartree–Fock": 2471.9, "MP2": 2464.0, "CCSD(T)": 2466.5, "ZBL": 2416.0, "Kr–C": 2556.0, "Molière": 2663.4}, {"distance_Å": 0.4, "r²SCAN": 1714.7, "LDA": 1704.4, "PBE0": 1713.9, "ωB97M-V": 1716.3, "Hartree–Fock": 1723.2, "MP2": 1717.2, "CCSD(T)": 1719.2, "ZBL": 1710.2, "Kr–C": 1826.2, "Molière": 1971.2}, {"distance_Å": 0.45, "r²SCAN": 1234.4, "LDA": 1225.3, "PBE0": 1233.8, "ωB97M-V": 1236.0, "Hartree–Fock": 1242.2, "MP2": 1236.8, "CCSD(T)": 1238.7, "ZBL": 1242.5, "Kr–C": 1336.0, "Molière": 1494.9}, {"distance_Å": 0.5, "r²SCAN": 917.7, "LDA": 909.9, "PBE0": 917.3, "ωB97M-V": 919.4, "Hartree–Fock": 925.2, "MP2": 919.9, "CCSD(T)": 921.7, "ZBL": 922.4, "Kr–C": 996.7, "Molière": 1154.6}, {"distance_Å": 0.6, "r²SCAN": 536.6, "LDA": 531.0, "PBE0": 536.8, "ωB97M-V": 538.0, "Hartree–Fock": 543.9, "MP2": 538.3, "CCSD(T)": 539.9, "ZBL": 534.9, "Kr–C": 581.4, "Molière": 716.2}, {"distance_Å": 0.7, "r²SCAN": 306.3, "LDA": 301.5, "PBE0": 306.5, "ωB97M-V": 307.5, "Hartree–Fock": 314.4, "MP2": 306.6, "CCSD(T)": 309.0, "ZBL": 326.6, "Kr–C": 356.5, "Molière": 460.2}, {"distance_Å": 0.8, "r²SCAN": 179.2, "LDA": 174.6, "PBE0": 179.7, "ωB97M-V": 180.6, "Hartree–Fock": 188.2, "MP2": 178.3, "CCSD(T)": 181.8, "ZBL": 207.3, "Kr–C": 227.1, "Molière": 302.9}, {"distance_Å": 0.9, "r²SCAN": 113.3, "LDA": 109.2, "PBE0": 113.7, "ωB97M-V": 114.4, "Hartree–Fock": 122.7, "MP2": 112.5, "CCSD(T)": 115.5, "ZBL": 135.5, "Kr–C": 149.0, "Molière": 202.7}, {"distance_Å": 1.0, "r²SCAN": 74.03, "LDA": 70.64, "PBE0": 74.32, "ωB97M-V": 75.04, "Hartree–Fock": 82.04, "MP2": 73.85, "CCSD(T)": 76.06, "ZBL": 90.74, "Kr–C": 100.1, "Molière": 137.5}, {"distance_Å": 1.1, "r²SCAN": 48.01, "LDA": 44.93, "PBE0": 48.38, "ωB97M-V": 49.03, "Hartree–Fock": 55.87, "MP2": 47.6, "CCSD(T)": 49.96, "ZBL": 61.99, "Kr–C": 68.45, "Molière": 94.22}, {"distance_Å": 1.2, "r²SCAN": 31.32, "LDA": 28.48, "PBE0": 31.75, "ωB97M-V": 32.35, "Hartree–Fock": 38.52, "MP2": 30.73, "ZBL": 43.09, "Kr–C": 47.51, "Molière": 65.1}, {"distance_Å": 1.3, "r²SCAN": 20.29, "LDA": 17.67, "PBE0": 20.78, "ωB97M-V": 21.32, "Hartree–Fock": 26.91, "MP2": 20.04, "CCSD(T)": 22.25, "ZBL": 30.42, "Kr–C": 33.35, "Molière": 45.3}, {"distance_Å": 1.4, "r²SCAN": 13.02, "LDA": 10.63, "PBE0": 13.55, "ωB97M-V": 14.02, "Hartree–Fock": 19.04, "MP2": 13.01, "CCSD(T)": 14.69, "ZBL": 21.78, "Kr–C": 23.63, "Molière": 31.71}, {"distance_Å": 1.5, "r²SCAN": 8.124, "LDA": 6.156, "PBE0": 8.748, "ωB97M-V": 9.297, "Hartree–Fock": 13.69, "MP2": 8.497, "CCSD(T)": 9.832, "ZBL": 15.8, "Kr–C": 16.87, "Molière": 22.31}, {"distance_Å": 1.6, "r²SCAN": 4.943, "LDA": 3.371, "PBE0": 5.614, "ωB97M-V": 6.155, "Hartree–Fock": 10.08, "MP2": 5.776, "CCSD(T)": 6.643, "ZBL": 11.6, "Kr–C": 12.12, "Molière": 15.77}, {"distance_Å": 1.8, "r²SCAN": 1.661, "LDA": 0.402, "PBE0": 2.358, "ωB97M-V": 2.826, "Hartree–Fock": 6.031, "MP2": 2.837, "CCSD(T)": 3.245, "ZBL": 6.462, "Kr–C": 6.348, "Molière": 7.967}, {"distance_Å": 2.0, "r²SCAN": 0.251, "LDA": -0.738, "PBE0": 0.936, "ωB97M-V": 1.368, "Hartree–Fock": 3.959, "MP2": 1.636, "CCSD(T)": 1.782, "ZBL": 3.739, "Kr–C": 3.375, "Molière": 4.075}, {"distance_Å": 2.2, "r²SCAN": -0.417, "LDA": -1.233, "PBE0": 0.24, "ωB97M-V": 0.68, "Hartree–Fock": 2.632, "MP2": 1.043, "CCSD(T)": 1.085, "ZBL": 2.233, "Kr–C": 1.815, "Molière": 2.105}, {"distance_Å": 2.4, "r²SCAN": -0.708, "LDA": -1.403, "PBE0": -0.08, "ωB97M-V": 0.244, "Hartree–Fock": 1.705, "MP2": 0.31, "CCSD(T)": 0.408, "ZBL": 1.369, "Kr–C": 0.985, "Molière": 1.097}], "closest_approach": {"about": "The turning point of a head-on collision with that energy in the centre-of-mass frame, by interpolating each method's energies.", "values": [{"energy_eV": 1, "distance_Å": {"r²SCAN": 1.875, "LDA": 1.741, "PBE0": 1.987, "ωB97M-V": 2.093, "MP2": 2.212, "CCSD(T)": 2.223, "ZBL": 2.533, "Kr–C": 2.395, "Molière": 2.429}, "formulas'_errors_in_%_of_r²SCAN's_distance": {"ZBL": 35.1, "Kr–C": 27.7, "Molière": 29.5}, "of_the_methods_but_Hartree–Fock": {"spread_in_%_of_r²SCAN's_distance": 25.7, "against_ZBL": "all stop the atoms closer together"}}, {"energy_eV": 3, "distance_Å": {"r²SCAN": 1.696, "LDA": 1.617, "PBE0": 1.745, "ωB97M-V": 1.784, "Hartree–Fock": 2.137, "MP2": 1.782, "CCSD(T)": 1.824, "ZBL": 2.084, "Kr–C": 2.038, "Molière": 2.092}, "formulas'_errors_in_%_of_r²SCAN's_distance": {"ZBL": 22.8, "Kr–C": 20.1, "Molière": 23.3}, "of_the_methods_but_Hartree–Fock": {"spread_in_%_of_r²SCAN's_distance": 12.2, "against_ZBL": "all stop the atoms closer together"}}, {"energy_eV": 10, "distance_Å": {"r²SCAN": 1.457, "LDA": 1.412, "PBE0": 1.47, "ωB97M-V": 1.482, "Hartree–Fock": 1.603, "MP2": 1.461, "CCSD(T)": 1.496, "ZBL": 1.649, "Kr–C": 1.659, "Molière": 1.733}, "formulas'_errors_in_%_of_r²SCAN's_distance": {"ZBL": 13.2, "Kr–C": 13.9, "Molière": 19.0}, "of_the_methods_but_Hartree–Fock": {"spread_in_%_of_r²SCAN's_distance": 5.8, "against_ZBL": "all stop the atoms closer together"}}, {"energy_eV": 30, "distance_Å": {"r²SCAN": 1.21, "LDA": 1.189, "PBE0": 1.213, "ωB97M-V": 1.218, "Hartree–Fock": 1.269, "MP2": 1.206, "CCSD(T)": 1.225, "ZBL": 1.304, "Kr–C": 1.331, "Molière": 1.416}, "formulas'_errors_in_%_of_r²SCAN's_distance": {"ZBL": 7.8, "Kr–C": 10.0, "Molière": 17.0}, "of_the_methods_but_Hartree–Fock": {"spread_in_%_of_r²SCAN's_distance": 3.0, "against_ZBL": "all stop the atoms closer together"}}, {"energy_eV": 100, "distance_Å": {"r²SCAN": 0.929, "LDA": 0.92, "PBE0": 0.93, "ωB97M-V": 0.931, "Hartree–Fock": 0.95, "MP2": 0.928, "CCSD(T)": 0.934, "ZBL": 0.975, "Kr–C": 1.0, "Molière": 1.084}, "formulas'_errors_in_%_of_r²SCAN's_distance": {"ZBL": 5.0, "Kr–C": 7.7, "Molière": 16.7}, "of_the_methods_but_Hartree–Fock": {"spread_in_%_of_r²SCAN's_distance": 1.5, "against_ZBL": "all stop the atoms closer together"}}, {"energy_eV": 300, "distance_Å": {"r²SCAN": 0.704, "LDA": 0.701, "PBE0": 0.704, "ωB97M-V": 0.705, "Hartree–Fock": 0.709, "MP2": 0.704, "CCSD(T)": 0.705, "ZBL": 0.718, "Kr–C": 0.737, "Molière": 0.802}, "formulas'_errors_in_%_of_r²SCAN's_distance": {"ZBL": 2.0, "Kr–C": 4.8, "Molière": 14.0}, "of_the_methods_but_Hartree–Fock": {"spread_in_%_of_r²SCAN's_distance": 0.6, "against_ZBL": "all stop the atoms closer together"}}, {"energy_eV": 1000, "distance_Å": {"r²SCAN": 0.4851, "LDA": 0.4837, "PBE0": 0.4851, "ωB97M-V": 0.4854, "Hartree–Fock": 0.4864, "MP2": 0.4855, "CCSD(T)": 0.4858, "ZBL": 0.4861, "Kr–C": 0.4994, "Molière": 0.529}, "formulas'_errors_in_%_of_r²SCAN's_distance": {"ZBL": 0.2, "Kr–C": 2.9, "Molière": 9.1}, "of_the_methods_but_Hartree–Fock": {"spread_in_%_of_r²SCAN's_distance": 0.4, "against_ZBL": "all stop the atoms closer together"}}, {"energy_eV": 3000, "distance_Å": {"r²SCAN": 0.3241, "LDA": 0.3236, "PBE0": 0.3241, "ωB97M-V": 0.3242, "Hartree–Fock": 0.3246, "MP2": 0.3243, "CCSD(T)": 0.3243, "ZBL": 0.3208, "Kr–C": 0.3276, "Molière": 0.3315}, "formulas'_errors_in_%_of_r²SCAN's_distance": {"ZBL": -1.0, "Kr–C": 1.1, "Molière": 2.3}, "of_the_methods_but_Hartree–Fock": {"spread_in_%_of_r²SCAN's_distance": 0.2, "against_ZBL": "all stop the atoms farther apart"}}]}, "momentum_transfer_cross_section": {"about": "The classical scattering integral of 1 − cos θ over the impact area, at that energy in the centre-of-mass frame, by our own quadrature. A calculated curve counts only where it's positive, so the pair's attraction is left out. The nuclear stopping is the energy that the moving atom loses to one at rest, integrated over the impact area, and so is that area times half its loss in a head-on collision. It's for the elements' mean masses, and leaves out electronic stopping.", "values": [{"energy_eV": 100, "area_Å²": {"r²SCAN": 3.24, "LDA": 3.17, "PBE0": 3.24, "ωB97M-V": 3.25, "MP2": 3.21, "CCSD(T)": 3.27, "ZBL": 3.59, "Kr–C": 3.77, "Molière": 4.38}, "formulas'_errors_in_%_of_r²SCAN's_area": {"ZBL": 10.6, "Kr–C": 16.4, "Molière": 35.2}, "nuclear_stopping": {"Ca on V": {"energy_in_the_laboratory_eV": 179, "eV_Å²": {"r²SCAN": 285.0, "ZBL": 316.0}}, "V on Ca": {"energy_in_the_laboratory_eV": 227, "eV_Å²": {"r²SCAN": 363.0, "ZBL": 401.0}}}}, {"energy_eV": 300, "area_Å²": {"r²SCAN": 1.88, "LDA": 1.86, "PBE0": 1.88, "ωB97M-V": 1.88, "MP2": 1.87, "CCSD(T)": 1.89, "ZBL": 2.01, "Kr–C": 2.13, "Molière": 2.52}, "formulas'_errors_in_%_of_r²SCAN's_area": {"ZBL": 7.1, "Kr–C": 13.0, "Molière": 34.0}, "nuclear_stopping": {"Ca on V": {"energy_in_the_laboratory_eV": 536, "eV_Å²": {"r²SCAN": 497.0, "ZBL": 532.0}}, "V on Ca": {"energy_in_the_laboratory_eV": 681, "eV_Å²": {"r²SCAN": 632.0, "ZBL": 676.0}}}}, {"energy_eV": 1000, "area_Å²": {"r²SCAN": 0.965, "LDA": 0.96, "PBE0": 0.965, "ωB97M-V": 0.966, "MP2": 0.966, "CCSD(T)": 0.968, "ZBL": 0.968, "Kr–C": 1.02, "Molière": 1.19}, "formulas'_errors_in_%_of_r²SCAN's_area": {"ZBL": 0.3, "Kr–C": 6.0, "Molière": 22.8}, "nuclear_stopping": {"Ca on V": {"energy_in_the_laboratory_eV": 1787, "eV_Å²": {"r²SCAN": 850.0, "ZBL": 853.0}}, "V on Ca": {"energy_in_the_laboratory_eV": 2271, "eV_Å²": {"r²SCAN": 1080.0, "ZBL": 1080.0}}}}, {"energy_eV": 3000, "area_Å²": {"r²SCAN": 0.45, "LDA": 0.448, "PBE0": 0.45, "ωB97M-V": 0.45, "MP2": 0.451, "CCSD(T)": 0.451, "ZBL": 0.446, "Kr–C": 0.469, "Molière": 0.504}, "formulas'_errors_in_%_of_r²SCAN's_area": {"ZBL": -0.9, "Kr–C": 4.2, "Molière": 12.1}, "nuclear_stopping": {"Ca on V": {"energy_in_the_laboratory_eV": 5360, "eV_Å²": {"r²SCAN": 1190.0, "ZBL": 1180.0}}, "V on Ca": {"energy_in_the_laboratory_eV": 6813, "eV_Å²": {"r²SCAN": 1510.0, "ZBL": 1500.0}}}}]}, "electronic_states": {"about": "In r²SCAN. The screening is the energy as a share of the bare nuclei's repulsion. The spin is the excess of electrons with one spin over those with the other, or 2S. Where S² is well over S(S + 1), the determinant mixes several spin states, and its spin needn't be the true ground state's. Other methods' spins are given where their lowest configuration's differs. A dipole is positive if the second atom's end is. The next configuration's energy is over the lowest's, and is given only where one that was run lies within 1 eV. It has to differ in its numbers of σ, π, δ or φ electrons, or of doubly filled orbitals.", "values": [{"distance_Å": 0.2, "screening": 0.266, "electrons": "19 σ, 20 π, 4 δ", "spin": 1, "S²": 0.75, "highest_filled_level_eV": -3.26, "dipole_D": -1.81, "starts_tried": 5}, {"distance_Å": 0.25, "screening": 0.209, "electrons": "20 σ, 19 π, 4 δ", "spin": 1, "S²": 0.78, "highest_filled_level_eV": -5.65, "dipole_D": -2.2, "starts_tried": 9}, {"distance_Å": 0.3, "screening": 0.165, "electrons": "20 σ, 19 π, 4 δ", "spin": 1, "S²": 0.77, "highest_filled_level_eV": -5.26, "dipole_D": -2.46, "next_configuration_eV": 0.81, "starts_tried": 6}, {"distance_Å": 0.35, "screening": 0.13, "electrons": "19 σ, 20 π, 4 δ", "spin": 1, "S²": 0.79, "highest_filled_level_eV": -3.94, "dipole_D": -1.84, "starts_tried": 7}, {"distance_Å": 0.4, "screening": 0.104, "electrons": "19 σ, 20 π, 4 δ", "spin": 1, "S²": 0.75, "highest_filled_level_eV": -3.18, "dipole_D": -1.38, "starts_tried": 7}, {"distance_Å": 0.45, "screening": 0.0839, "electrons": "19 σ, 20 π, 4 δ", "spin": 1, "S²": 0.75, "highest_filled_level_eV": -3.09, "dipole_D": -1.28, "starts_tried": 6}, {"distance_Å": 0.5, "screening": 0.0693, "electrons": "19 σ, 20 π, 4 δ", "spin": 1, "S²": 0.75, "highest_filled_level_eV": -3.1, "dipole_D": -1.26, "starts_tried": 7}, {"distance_Å": 0.6, "screening": 0.0486, "electrons": "19 σ, 20 π, 4 δ", "spin": 1, "S²": 0.75, "highest_filled_level_eV": -3.44, "dipole_D": 0.27, "starts_tried": 8}, {"distance_Å": 0.7, "screening": 0.0324, "electrons": "19 σ, 20 π, 4 δ", "spin": 1, "S²": 0.75, "highest_filled_level_eV": -6.48, "dipole_D": 1.68, "next_configuration_eV": 0.53, "starts_tried": 9}, {"distance_Å": 0.8, "screening": 0.0216, "electrons": "20 σ, 19 π, 4 δ", "spin": 1, "S²": 0.75, "highest_filled_level_eV": -5.18, "dipole_D": 1.0, "next_configuration_eV": 0.15, "starts_tried": 11}, {"distance_Å": 0.9, "screening": 0.0154, "electrons": "20 σ, 20 π, 3 δ", "spin": 1, "S²": 0.76, "highest_filled_level_eV": -5.07, "dipole_D": 0.84, "spin_in_other_methods": {"Hartree–Fock": 3}, "next_configuration_eV": 0.73, "starts_tried": 18}, {"distance_Å": 1.0, "screening": 0.0112, "electrons": "22 σ, 18 π, 3 δ", "spin": 3, "S²": 3.75, "highest_filled_level_eV": -3.47, "dipole_D": 0.64, "next_configuration_eV": 0.02, "starts_tried": 24}, {"distance_Å": 1.1, "screening": 0.00797, "electrons": "22 σ, 19 π, 2 δ", "spin": 3, "S²": 3.76, "highest_filled_level_eV": -3.27, "dipole_D": 0.67, "spin_in_other_methods": {"Hartree–Fock": 5}, "next_configuration_eV": 0.36, "starts_tried": 21}, {"distance_Å": 1.2, "screening": 0.00567, "electrons": "22 σ, 19 π, 2 δ", "spin": 3, "S²": 3.77, "highest_filled_level_eV": -2.8, "dipole_D": 0.26, "spin_in_other_methods": {"Hartree–Fock": 5}, "next_configuration_eV": 0.55, "starts_tried": 23}, {"distance_Å": 1.3, "screening": 0.00398, "electrons": "22 σ, 19 π, 2 δ", "spin": 3, "S²": 3.78, "highest_filled_level_eV": -2.45, "dipole_D": -0.27, "spin_in_other_methods": {"Hartree–Fock": 5, "MP2": 1, "CCSD(T)": 1}, "next_configuration_eV": 0.38, "starts_tried": 23}, {"distance_Å": 1.4, "screening": 0.00275, "electrons": "22 σ, 19 π, 2 δ", "spin": 3, "S²": 3.8, "highest_filled_level_eV": -2.23, "dipole_D": -0.83, "spin_in_other_methods": {"Hartree–Fock": 5}, "next_configuration_eV": 0.09, "starts_tried": 20}, {"distance_Å": 1.5, "screening": 0.00184, "electrons": "23 σ, 18 π, 2 δ", "spin": 5, "S²": 8.77, "highest_filled_level_eV": -2.88, "dipole_D": -3.75, "spin_in_other_methods": {"LDA": 3, "ωB97M-V": 3, "MP2": 1}, "next_configuration_eV": 0.21, "starts_tried": 21}, {"distance_Å": 1.6, "screening": 0.00119, "electrons": "23 σ, 18 π, 2 δ", "spin": 5, "S²": 8.79, "highest_filled_level_eV": -3.06, "dipole_D": -3.59, "spin_in_other_methods": {"MP2": 1}, "next_configuration_eV": 0.47, "starts_tried": 16}, {"distance_Å": 1.8, "screening": 0.000451, "electrons": "23 σ, 18 π, 2 δ", "spin": 5, "S²": 8.89, "highest_filled_level_eV": -3.54, "dipole_D": -3.01, "next_configuration_eV": 0.75, "starts_tried": 16}, {"distance_Å": 2.0, "screening": 7.59e-05, "electrons": "23 σ, 18 π, 2 δ", "spin": 5, "S²": 9.07, "highest_filled_level_eV": -3.4, "dipole_D": -1.5, "next_configuration_eV": 0.53, "starts_tried": 17}, {"distance_Å": 2.2, "screening": -0.000139, "electrons": "23 σ, 18 π, 2 δ", "spin": 5, "S²": 9.18, "highest_filled_level_eV": -3.11, "dipole_D": -0.28, "next_configuration_eV": 0.42, "starts_tried": 17}, {"distance_Å": 2.4, "screening": -0.000256, "electrons": "23 σ, 18 π, 2 δ", "spin": 5, "S²": 9.25, "highest_filled_level_eV": -2.84, "dipole_D": 0.3, "spin_in_other_methods": {"Hartree–Fock": 3}, "next_configuration_eV": 0.37, "starts_tried": 23}]}, "convergence_with_the_basis": [{"distance_Å": 0.35, "r²SCAN_eV": {"double_zeta": 2489.6, "triple_zeta": 2461.3, "quadruple_zeta": 2460.0}, "triple_over_quadruple_in_%": 0.1}, {"distance_Å": 0.7, "r²SCAN_eV": {"double_zeta": 315.1, "triple_zeta": 306.3, "quadruple_zeta": 305.9}, "triple_over_quadruple_in_%": 0.1}, {"distance_Å": 1.2, "r²SCAN_eV": {"double_zeta": 32.34, "triple_zeta": 31.32, "quadruple_zeta": 31.22}, "triple_over_quadruple_in_%": 0.3}, {"distance_Å": 1.8, "r²SCAN_eV": {"double_zeta": 1.789, "triple_zeta": 1.661, "quadruple_zeta": 1.647}, "triple_over_quadruple_in_%": 0.8}], "against_VASP": {"about": "How close VASP's PAW files can come. These are other runs than those above: r²SCAN without spin and with Fermi smearing of 0.3 eV, for the pair and its atoms, so that both codes treat spin and occupations alike. The values are free energies. VASP had its PBE-made files, a cubic box of 11 Å and the stated cutoff. Its error is against PySCF with all electrons, and includes those of its frozen cores, its overlapping spheres, its cutoff and its box, and that of PySCF's basis. The box's reached 3.5% in tests with Cs, at 3 eV. VASP's error is given as a percentage only where the all-electron repulsion is over 3 eV. A null is a run that didn't converge or finish, as VASP's may not where its spheres overlap far.", "values": [{"distance_Å": 0.8, "all_electrons_eV": 176.5, "VASP_eV": {"Ca_pv and V at 400 eV": 88.31, "Ca_sv and V_pv at 400 eV": 230.7, "Ca_sv_GW and V_sv_GW at 900 eV": 232.9}, "error_in_%": {"Ca_pv and V at 400 eV": -50.0, "Ca_sv and V_pv at 400 eV": 30.7, "Ca_sv_GW and V_sv_GW at 900 eV": 31.9}}, {"distance_Å": 0.9, "all_electrons_eV": 110.9, "VASP_eV": {"Ca_pv and V at 400 eV": 52.67, "Ca_sv and V_pv at 400 eV": 146.5, "Ca_sv_GW and V_sv_GW at 900 eV": 144.4}, "error_in_%": {"Ca_pv and V at 400 eV": -52.5, "Ca_sv and V_pv at 400 eV": 32.1, "Ca_sv_GW and V_sv_GW at 900 eV": 30.3}}, {"distance_Å": 1.0, "all_electrons_eV": 71.91, "VASP_eV": {"Ca_pv and V at 400 eV": 31.78, "Ca_sv and V_pv at 400 eV": 100.0, "Ca_sv_GW and V_sv_GW at 900 eV": 89.43}, "error_in_%": {"Ca_pv and V at 400 eV": -55.8, "Ca_sv and V_pv at 400 eV": 39.1, "Ca_sv_GW and V_sv_GW at 900 eV": 24.4}}, {"distance_Å": 1.1, "all_electrons_eV": 45.91, "VASP_eV": {"Ca_pv and V at 400 eV": 19.89, "Ca_sv and V_pv at 400 eV": 68.22, "Ca_sv_GW and V_sv_GW at 900 eV": 54.26}, "error_in_%": {"Ca_pv and V at 400 eV": -56.7, "Ca_sv and V_pv at 400 eV": 48.6, "Ca_sv_GW and V_sv_GW at 900 eV": 18.2}}, {"distance_Å": 1.2, "all_electrons_eV": 29.17, "VASP_eV": {"Ca_pv and V at 400 eV": 13.0, "Ca_sv and V_pv at 400 eV": 43.41, "Ca_sv_GW and V_sv_GW at 900 eV": 32.52}, "error_in_%": {"Ca_pv and V at 400 eV": -55.5, "Ca_sv and V_pv at 400 eV": 48.8, "Ca_sv_GW and V_sv_GW at 900 eV": 11.5}}, {"distance_Å": 1.3, "all_electrons_eV": 18.11, "VASP_eV": {"Ca_pv and V at 400 eV": 8.664, "Ca_sv and V_pv at 400 eV": 25.76, "Ca_sv_GW and V_sv_GW at 900 eV": 19.24}, "error_in_%": {"Ca_pv and V at 400 eV": -52.2, "Ca_sv and V_pv at 400 eV": 42.3, "Ca_sv_GW and V_sv_GW at 900 eV": 6.2}}, {"distance_Å": 1.4, "all_electrons_eV": 10.81, "VASP_eV": {"Ca_pv and V at 400 eV": 5.622, "Ca_sv and V_pv at 400 eV": 14.47, "Ca_sv_GW and V_sv_GW at 900 eV": 11.08}, "error_in_%": {"Ca_pv and V at 400 eV": -48.0, "Ca_sv and V_pv at 400 eV": 33.9, "Ca_sv_GW and V_sv_GW at 900 eV": 2.5}}, {"distance_Å": 1.5, "all_electrons_eV": 6.079, "VASP_eV": {"Ca_pv and V at 400 eV": 3.444, "Ca_sv and V_pv at 400 eV": 7.78, "Ca_sv_GW and V_sv_GW at 900 eV": 6.087}, "error_in_%": {"Ca_pv and V at 400 eV": -43.4, "Ca_sv and V_pv at 400 eV": 28.0, "Ca_sv_GW and V_sv_GW at 900 eV": 0.1}}, {"distance_Å": 1.6, "all_electrons_eV": 3.101, "VASP_eV": {"Ca_pv and V at 400 eV": 1.918, "Ca_sv and V_pv at 400 eV": 3.98, "Ca_sv_GW and V_sv_GW at 900 eV": 3.061}, "error_in_%": {"Ca_pv and V at 400 eV": -38.1, "Ca_sv and V_pv at 400 eV": 28.3, "Ca_sv_GW and V_sv_GW at 900 eV": -1.3}}, {"distance_Å": 1.8, "all_electrons_eV": 0.266, "VASP_eV": {"Ca_pv and V at 400 eV": 0.214, "Ca_sv and V_pv at 400 eV": 0.619, "Ca_sv_GW and V_sv_GW at 900 eV": 0.238}}, {"distance_Å": 2.0, "all_electrons_eV": -0.645, "VASP_eV": {"Ca_pv and V at 400 eV": -0.505, "Ca_sv and V_pv at 400 eV": -0.501, "Ca_sv_GW and V_sv_GW at 900 eV": -0.666}}]}, "notes_on_the_results": {"doubts": ["CCSD(T) isn't given at 1.2 Å, where its two bases seem to have ended in unlike determinants.", "At 1.6, 1.8, 2, 2.2 Å a coupled-cluster amplitude is over 0.25, so one determinant describes the pair poorly, and MP2 and CCSD(T) are less sure there.", "At 1.4 Å MP2 is over 1.5 eV and over 10% from CCSD(T), so its second order isn't enough there."]}, "run_times": ["a free atom's levels in PySCF, in r²SCAN and then Hartree–Fock, to choose its frozen core, 2 runs (1 atoms): 3 to 5 s each on 16 vCPUs (AMD EPYC).", "all-electron runs of a free atom in PySCF: a search of its configurations in r²SCAN, and then LDA, PBE0, ωB97M-V, Hartree–Fock, MP2 and CCSD(T), 2 runs (1 atoms): 25 to 179 s each on 16 vCPUs (AMD EPYC).", "all-electron runs of the pair at each distance in PySCF: a search of its configurations in r²SCAN, and then LDA, PBE0, ωB97M-V, Hartree–Fock, MP2 and CCSD(T) (2 atoms): 3,077 s on 16 vCPUs (AMD EPYC).", "a search of the pair's configurations, in all-electron Hartree–Fock in PySCF (2 atoms): 793 s on 16 vCPUs (AMD EPYC).", "all-electron runs of a free atom in PySCF, from each high-spin filling of its s and d orbitals: r²SCAN, LDA, PBE0, ωB97M-V, Hartree–Fock, MP2 and CCSD(T) (1 atoms): 87 s on 16 vCPUs (Intel Xeon).", "all-electron r²SCAN single points without spin in PySCF, of the pair and its atoms (2 atoms): 111 s on 16 vCPUs (AMD EPYC)."]}